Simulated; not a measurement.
{"formula": "RbCoPaS3", "space_group": "Cmcm", "property": "relaxed structure and formation energy", "method": {"name": "r²SCAN", "program": "dft", "known_error": "On compounds of Pa to Cm in our tests, with or without rVV10, it missed over 50 measured formation enthalpies by 0.07 to 0.08 eV per atom and 147 volumes by 2.2% on average. Its competing phases and elements may have used any of our builds. Put on one zero, their energies agreed within 0.13 meV per atom in nine of ten, but about one magnetic run in fifty ended in another state."}, "notes": ["A learned potential took the relaxation's first steps, and DFT finished it. No distortion of lower symmetry was looked for, except any that an order of spins or orbitals brings, so the crystal may be unstable against one.", "The values with spin–orbit coupling rest on a further run, with no atom moved and the spins started along c. All the others leave it out. With Pa to Cm we haven't tested the coupling's effect on the formation energy against measurement, and it can differ much between functionals and between programs.", "The hull is built from a list of measured and predicted phases of these elements, in the same method. Most of those were relaxed by a learned potential and then loosely by DFT, which in a few left the potential's cell as it was.", "In our tests the cohesive energies of 22 transition metals missed by 0.4 eV per atom on average, and a compound carries its elements' errors in proportion.", "In our tests the cohesive energies of Th to Cm missed by up to 1 eV per atom.", "A label such as S1 counts that element's sites, in the structure's order.", "Our list of phases has no other structure of this formula, so none was compared.", "Few compounds of Pa have been made, so a missing competing phase is likelier than usual.", "A partly filled 5f shell has several states in r²SCAN, and a calculation can end in one that is up to 0.1 eV per atom above the lowest, with another gap and another ranking of the magnetic orders.", "The moments on protactinium are the spins alone, without the orbital moment, which opposes the spin and is usually as large or larger. The real moments on protactinium, and their order, may be quite different, or they may vanish.", "Protactinium has no stable isotope, so this crystal is radioactive.", "Without a U, r²SCAN can turn an insulating sulfide or selenide with moments into a metal, as r²SCAN did GaV₄S₈ in our tests, though most such metals had no gap in HSE06 either.", "r²SCAN can give a metal moments that are too large, or that the real one lacks, and can choose the wrong order.", "r²SCAN puts the magnetic metals Cr, Fe and Co too low in energy beside many of their compounds, so this crystal's energy above the hull may be too high."], "caution": "Some of these results are doubtful; see the notes after them.", "structure": {"cell": {"a": 3.835, "b": 15.104, "c": 10.115}, "sites": [["Rb", "4c", 0, 0.2602, 0.25], ["Co", "4c", 0, 0.5315, 0.25], ["Pa", "4a", 0, 0, 0], ["S", "4c", 0, 0.9399, 0.25], ["S", "8f", 0, 0.3801, 0.5671]], "relaxed_in": "r²SCAN", "before_relaxation": {"source": "a calculated one from the Alexandria database", "space_group": "Cmcm", "cell": {"a": 3.838, "b": 15.109, "c": 10.111}, "sites": [["Rb", "4c", 0, 0.2597, 0.25], ["Co", "4c", 0, 0.5287, 0.25], ["Pa", "4a", 0, 0, 0], ["S", "4c", 0, 0.9414, 0.25], ["S", "8f", 0, 0.3824, 0.5684]]}}, "values": {"formation_energy_eV_per_atom": -1.505, "energy_above_hull_meV_per_atom": 11, "cohesive_energy_eV_per_atom": 4.96, "band_gap_eV": 0.0, "states_at_fermi_level_per_eV_per_atom": 0.21, "unenhanced_sommerfeld_coefficient_mJ_per_K2_per_mol_of_atoms": 0.51, "density_g_per_cm3": 5.35, "volume_Å3_per_atom": 24.41, "magnetic_order": "ferrimagnetic", "kind_of_order_is_decided_in_this_method": false, "net_moment_μB_per_formula_unit": 1.0, "formation_energy_with_spin_orbit_eV_per_atom": -1.51, "band_gap_with_spin_orbit_eV": 0.0, "states_at_fermi_level_with_spin_orbit_per_eV_per_atom": 0.24, "dimensions_of_bonding": 3, "is_polar": false, "nearest_neighbours_Å": {"Co–S": 2.28, "Pa–S": 2.69, "Rb–S": 3.32}, "neighbours": {"Rb": "8 S (2 at 3.32, 4 at 3.40 and 2 at 3.68 Å)", "Co": "4 S (2 at 2.28 and 2 at 2.36 Å) and 4 Pa at 3.21 Å [CoS₄ tetrahedron]", "Pa": "6 S (2 at 2.69 and 4 at 2.72 Å) and 4 Co at 3.21 Å [PaS₆ octahedron]", "S1": "2 Co at 2.36 Å (108° apart), 2 Pa at 2.69 Å and 2 Rb at 3.32 Å", "S2": "1 Co at 2.28 Å, 2 Pa at 2.72 Å and 3 Rb (2 at 3.40 and 1 at 3.68 Å)"}, "shortest_distances_of_other_pairs_Å": {"Rb–Rb": 3.84, "Co–Co": 3.84, "Pa–Pa": 3.84, "Rb–Co": 3.95}, "lowest_mixture_of_other_formulas": [{"formula": "RbPaS3", "space_group": "Pm-3m", "share_of_atoms": 0.833, "formation_energy_eV_per_atom": -1.819, "structure_is_from": "OQMD"}, {"formula": "Co", "share_of_atoms": 0.167}], "energy_above_that_mixture_meV_per_atom": 11}, "notes_on_the_results": {"notes": ["The states at the Fermi level are averaged over about 0.1 eV. Its bands overlap so little that this average may be what gives it most of them, so they and the Sommerfeld coefficient are only rough.", "Through its 4 S, Co shares edges with 4 Pa, and corners with 2 Co (Co–S–Co 108°). Through its 6 S, Pa shares edges with 4 Co and 2 Pa, and corners with 2 Pa (Pa–S–Pa 140°). That count leaves out Rb.", "The formation energy is relative to bcc Rb, ferromagnetic fcc Co (lower in r²SCAN than its usual form), tetragonal Pa and orthorhombic S₈.", "The magnetic order is undecided, since the lowest states are too close to rank with confidence.", "It has no gap, as the valence and conduction bands overlap, by at least 0.09 eV. r²SCAN puts the filled 5f levels of protactinium too high and the empty ones too low, which can close a gap, and then makes its magnetic order unreliable.", "With spin–orbit coupling it has no gap, as the valence and conduction bands, of both spins together, overlap by at least 0.06 eV. Without it there is none, as they overlap by at least 0.09 eV. The two overlaps come from different k-points, so a change in them needn't all be the coupling's."]}, "run_times": {"relaxation_and_ground_state": ["The learned potential PET-OMat, first guess at the structure, which DFT may not use (12 atoms): 10 s on 4 vCPUs (Intel Xeon).", "r²SCAN single point (12 atoms, 48 k-points, spin-polarised): 48 s on 4 vCPUs (AMD EPYC).", "r²SCAN single point, 2 runs (12 atoms, spin-polarised, light settings): 27 s (120 k-points) and 35 s (144 k-points) on 16 vCPUs (AMD EPYC).", "r²SCAN relaxation (12 atoms, 144 k-points, spin-polarised, 6 steps): 26 s on 16 vCPUs (AMD EPYC).", "r²SCAN single point, 4 runs (12 atoms, light settings): from 15 s (120 k-points) to 35 s (120 k-points, spin-polarised) on 4 vCPUs (AMD EPYC), summing to 99 s.", "r²SCAN single point, 17 runs (spin-polarised): from 8 s (12 atoms, 144 k-points, light settings) to 99 s (48 atoms, 40 k-points, light settings) on 16 vCPUs (AMD EPYC), summing to 8.3 min.", "r²SCAN single point with band energies, 4 runs (12 atoms, 320 k-points, spin-polarised): from 22 s (bands at 11 k-points) to 31 s (bands at 168 k-points) on 16 vCPUs (AMD EPYC), summing to 1.7 min.", "r²SCAN single point with density of states (12 atoms, 81 k-points, 648-point k-mesh for the density of states, spin-polarised): 42 s on 16 vCPUs (AMD EPYC).", "r²SCAN+SOC single point with density of states (12 atoms, 81 k-points, 648-point k-mesh for the density of states): 3.4 min on 16 vCPUs (AMD EPYC).", "r²SCAN+SOC single point with band energies (12 atoms, 81 k-points, bands at 17 k-points): 28 s on 16 vCPUs (AMD EPYC).", "Together these used 4.5 vCPU-hours."]}}